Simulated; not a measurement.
{"step": "Si3H8* → SiH3SiH2SiH2* + H*", "covered_by": "N(CH3)2*, 6 in the cell, or 3.9 a nm²", "face": "TaSi₂(10-12)", "about": "Part of a network of reactions for the thermal atomic layer deposition of TaSi2 on itself. The slab was cut from the crystal at rev-vdW-DF2's lattice (a = 4.800, c = 6.586 Å), and is 7.6 Å thick, with its lowest 52% of atoms held and Si outermost. In rev-vdW-DF2 it had the lowest surface energy of 24 endings of 6 low-index faces that aren't polar, each in its smallest cell, at chemical potentials midway between those of the film's equilibria with its two neighbouring solids. In rev-vdW-DF2's tests of this slab with Cl, CO and an adatom, a finer k-mesh than the energies' moved an energy of adsorption by up to 0.009 eV (0.6%), a wider cell (where the site was the same) by 0.01 eV (0.7%), and more held layers by 0.06 eV (3.8%), where the percentages are of those energies' mean size.", "method": "Plane-wave PAW DFT in our DFT code. rev-vdW-DF2 made the structures and vibrations, from starts that learned potentials proposed, and r²SCAN+rVV10, optB88-vdW and RPBE are single points on those structures. optB88-vdW is close kin to rev-vdW-DF2, so their agreement shows little. RPBE has no dispersion, so it binds large fragments too weakly, to the slab and to each other. A star marks what is adsorbed. Energies are electronic, with no zero-point energy unless they say so. PET-MAD ran with D3 dispersion. The slab is Ta27Si60, with its lowest 45 atoms held, in a cell of 1.53 nm² by 25 Å, with a dipole correction. Its k-mesh is 2×2 shifted for structures and 3×3 shifted for energies, which are extrapolated from a Gaussian smearing of 0.2 eV. Each energy had a search for lower electronic states. rev-vdW-DF2's also tested for a magnet, and the other methods have spin only where it found one. In a bond or a structure the slab's atoms are marked (s) and the layer's (l), and z is from the slab's highest atom under the layer alone. Atoms count as bonded within 1.22 times the sum of their covalent radii plus 0.1 Å, and hollows of different stacking aren't told apart. Wavenumbers are with the slab held still, so by the reduced mass the stretch of a bond to one of its atoms is too low, by up to about half where that atom is much the lighter. The layer is held still too, so the stretch of a heavy atom's bond to one of its light atoms can be several times too low. The layer's copies are spectators, and whatever the equation names is added to them. Every structure has that same count, which stay whole on the slab but are arranged anew, and its energy is taken against the layer alone, as its own search arranged it, which needn't be the lowest way. What is added can squeeze the spectators into the rest of a small cell, which can cost more than on a wide face at this coverage. Only a metal atom that is added, bare or in a complex, may bond to spectators, and not if one of its ligands is their like. Any other bond to one counts as another species, and so as another step. Whether such a layer would form, or last at a process's temperature, isn't tested here. Each reactant and product is at its lowest found, in a cell of its own with the whole layer. But Si3H8* was sought by landing the free molecule, so a lower form may lie behind a barrier. A path may pass through such a form, and the values still count from the given one.", "the_layer_alone_in_rev-vdW-DF2": {"copies_by_their_bonds": {"N to 1 Si and 1 Ta": 3, "N to 1 Si": 3}}, "search": "The learned potential PET-MAD began 18 scans and 40 guesses with the bonds half made, tried tops in 64 further arrangements of the spectators, and refined the lowest. DFT tried 2 of its lowest paths, and a lower one may exist. Moves between sites, of the spectators too, are taken to be faster than the step.", "known_errors": ["Against 15 barriers of small molecules on Ru, Rh, Ir and NiAl, derived from measurements (three are those of functionals that match molecular beams, one of them RPBE), the mean absolute error was 0.41 eV (46% of the mean size) in rev-vdW-DF2, 0.50 (55%) in r²SCAN+rVV10, 0.35 (39%) in optB88-vdW and 0.16 (18%) in RPBE. On average rev-vdW-DF2 put the 7 from the gas 0.56 eV (77%) too low, the 5 splittings on the surface 0.29 eV (31%) too low and the 3 recombinations 0.28 eV (22%) too high. In rev-vdW-DF2, 29 differences between them of over 0.2 eV (0.87 on average) were 58% off, and 86% had the right sign. So rev-vdW-DF2 missed our pass mark (0.2 eV and 25%, with differences under 50% off and 85% right in sign). RPBE met it. Trends between faces are barely tested. No measured case had a halogen, a precursor or a large ligand, or was on Mo or a silicide.", "That check is of clean faces. Among spectators only two values were checked, water's binding among O on Ru and CO's barrier to burning among O on Rh (with 0.44 of a layer, against the measured 0.5), and the mean absolute error was 0.18 eV (20% of the mean size) in rev-vdW-DF2, 0.33 (37%) in r²SCAN+rVV10, 0.18 (21%) in optB88-vdW and 0.27 (30%) in RPBE. These are too few for a pass.", "A lower arrangement may exist. A fragment that is no step's reactant has seldom had such a start.", "Of 161 random states and tops on covered faces, a search twice as long from another seed found one lower by over 0.1 eV for 29 (18%), by 1.12 eV at most, and only a higher one for 25. It found one for 1 of the 2 that had none.", "In 14 random cases with no spin in the narrower cells, VASP's r²SCAN+rVV10 gave the saddles' heights over their two ends within 0.008 eV of this program's on average (1.0% of their mean size), and 0.04 eV at worst."], "outcome": "The top is a saddle that was converged on DFT's forces, with a negative curvature along its mode. DFT relaxations from its two sides gave the structures before and after it. Those could stop at 0.05 eV/Å, so either may be a shelf and no true minimum.", "top_above_the_reactants_eV": {"covered": {"rev-vdW-DF2": 0.44, "r²SCAN+rVV10": 0.27, "optB88-vdW": 0.85, "RPBE": 1.93, "range": "1.66 eV, 190% of their mean size (0.58 eV without RPBE)"}}, "top_above_the_free_molecule_eV": {"covered": {"rev-vdW-DF2": 0.0, "r²SCAN+rVV10": -0.18, "optB88-vdW": 0.25, "RPBE": 2.33, "range": "2.51 eV, 364% of their mean size (0.43 eV without RPBE)", "signs": "differ"}}, "top_above_the_products_eV": {"covered": {"rev-vdW-DF2": 0.83, "r²SCAN+rVV10": 0.87, "optB88-vdW": 0.9, "RPBE": 1.15, "range": "0.32 eV, 34% of their mean size (0.07 eV without RPBE)"}}, "reaction_energy_eV": {"covered": {"rev-vdW-DF2": -0.38, "r²SCAN+rVV10": -0.59, "optB88-vdW": -0.05, "RPBE": 0.78, "range": "1.37 eV, 304% of their mean size (0.54 eV without RPBE)", "signs": "differ, but only by RPBE's"}, "clean": {"rev-vdW-DF2": -1.0, "r²SCAN+rVV10": -1.16, "optB88-vdW": -0.85, "RPBE": -0.7}}, "rates": {"about": "By transition-state theory, at kT/h over the highest in free energy of the top and the two sides, with no tunnelling, diffusion or count of equivalent paths. Where two fragments meet, a constant is per site, and is to be multiplied by both coverages. The adsorbate's atoms vibrate harmonically on a rigid slab, with imaginary modes and those under 50 cm⁻¹ raised to that, which understates the entropy of what is loosely bound. They leave out the layer's own vibrations and the entropy of its arrangements.", "°C": [200, 300, 400], "forward": {"rev-vdW-DF2_zero_point_change_to_the_top_eV": -0.09, "rev-vdW-DF2_prefactor_over_the_top_at_300_°C_per_s": "5.9e+09", "log10_rate_constant_per_s": {"rev-vdW-DF2": [6.1, 6.7, 7.1], "r²SCAN+rVV10": [7.9, 8.2, 8.4], "optB88-vdW": [1.7, 3.1, 4.0], "RPBE": [-9.8, -6.4, -4.1], "range": [17.7, 14.6, 12.5], "range_without_RPBE": [6.2, 5.1, 4.4]}}, "backward": {"rev-vdW-DF2_zero_point_change_to_the_top_eV": -0.03, "rev-vdW-DF2_prefactor_over_the_top_at_300_°C_per_s": "9.8e+12", "log10_rate_constant_per_s": {"rev-vdW-DF2": [4.4, 6.0, 7.1], "r²SCAN+rVV10": [4.0, 5.6, 6.8], "optB88-vdW": [3.6, 5.3, 6.5], "RPBE": [0.9, 3.1, 4.6], "range": [3.5, 2.9, 2.5], "range_without_RPBE": [0.8, 0.7, 0.6]}}, "from_the_gas": {"about": "Of an ideal gas that is trapped at every collision, and then either leaves or takes this step, on 15 sites a nm². It assumes a free way to where the path begins, which may be a ready hole in the layer, so the real chance may be orders of magnitude lower.", "collisions_per_site_and_s_at_10_Pa": [8400.0, 7600.0, 7000.0], "log10_chance_per_collision_if_the_way_in_is_free": {"rev-vdW-DF2": [-6.7, -6.7, -6.7], "r²SCAN+rVV10": [-4.8, -5.2, -5.4], "optB88-vdW": [-9.3, -8.9, -8.5], "RPBE": [-31.5, -27.2, -24.1], "range": [26.7, 22.0, 18.7], "range_without_RPBE": [4.5, 3.7, 3.1]}}}, "in_rev-vdW-DF2": {"apart": {"Si3H8*": "it lies clear of the slab", "H*": "H to 2 Ta", "SiH3SiH2SiH2*": "Si to 1 Si and 1 Ta; H to 1 Ta (×3); Si to 1 Si and 2 Ta"}, "along_the_path": {"before": {"eV_against_the_top_on_the_structures_mesh": -0.04, "parting_Si1–H3_Å": 1.67, "bonded": "Si to 1 Si and 2 Ta; H to 1 Ta (×2); Si to 1 Si and 1 Ta; H to 1 Si and 1 Ta"}, "top": {"eV_against_the_top_on_the_structures_mesh": 0.0, "parting_Si1–H3_Å": 1.95, "bonded": "Si to 1 Si and 2 Ta; H to 1 Ta (×2); Si to 1 Si and 1 Ta; H to 1 Si and 1 Ta"}, "after": {"eV_against_the_top_on_the_structures_mesh": -0.34, "parting_Si1–H3_Å": 2.85, "bonded": "Si to 1 Si and 2 Ta; H to 1 Ta (×2); H to 1 Si and 1 Ta; Si to 1 Si and 1 Ta"}}, "at_the_top": {"bonds_to_the_slab_Å": {"Si1–Ta(s)": [2.61, 2.76], "Si1–Si(s)": [2.63], "H2–Ta(s)": [1.87], "H3–Ta(s)": [1.86], "Si8–Ta(s)": [2.75], "Si8–Si(s)": [2.77], "H10–Ta(s)": [1.85], "H10–Si(s)": [1.9]}, "own_bonds_Å": {"Si1–H2": 1.76, "Si1–H4": 1.51, "Si1–Si5": 2.33, "Si5–H6": 1.5, "Si5–H7": 1.5, "Si5–Si8": 2.34, "Si8–H9": 1.51, "Si8–H10": 1.87, "Si8–H11": 1.51}, "bader_charge_e": -1.19, "bader_charges_e": {"Si1": 0.9, "Si5": 1.17, "Si8": 1.36}, "work_function_eV": {"the_layer_alone": 3.4, "with_it": 3.61}, "wavenumbers_cm-1": "420i 112 138 158 174 208 209 258 407 415 460 464 472 508 521 579 619 668 729 740 766 803 897 910 990 1554 1576 1621 2046 2062 2072 2080 2089", "to_the_nearest_spectators_Å": ["H2–H(l) 1.79", "H4–H(l) 1.97", "H9–H(l) 2.22"], "structure_Å": "Si1 0.00 0.00 0.93; H2 1.19 -1.29 0.89; H3 -0.42 1.83 0.41; H4 0.86 0.70 1.96; Si5 -1.36 -1.07 2.50; H6 -1.87 -0.14 3.57; H7 -0.41 -2.00 3.20; Si8 -3.06 -2.28 1.45; H9 -4.29 -1.72 2.12; H10 -4.19 -3.13 0.23; H11 -2.91 -3.63 2.10; Ta(s) -0.22 1.25 -1.35; Ta(s) 1.17 -1.64 -0.95; Si(s) 2.14 0.73 -0.41; Ta(s) -3.44 -2.35 -1.27; Si(s) -1.05 -2.92 -0.35; Si(s) -5.87 -3.33 -0.63; H(l) 1.81 -2.14 2.33; H(l) 2.02 2.18 2.53; H(l) -6.17 -0.91 2.97"}}, "notes": ["On the clean face's lowest proposed path DFT found no saddle, as it only falls towards the products, so there is no top to compare.", "Si3H8* is bound differently on the clean face (Si to 1 Si and 2 Ta; H to 1 Ta (×2)), so the two faces' values are of unlike states.", "In RPBE the reactant lies above the free molecule at this structure, so barriers and rates from that state mean little there."], "doubts": ["The barrier to getting through the layer from the gas has no estimate here, and may be what limits this step.", "Some of these results are doubtful; see the notes after them."], "notes_on_the_results": {"doubts": ["In rev-vdW-DF2 1 of 3 starts of Si3H8* didn't stay as they were. The lowest of those became SiH3SiH2SiH2* + H*, 0.20 eV above the given state, which may be short-lived.", "On PET-MAD 10 of 56 starts of Si3H8* broke up, so it may split where it reaches the slab, as most of those starts put it in a ready hole in the layer. Its state is only the lowest that stayed whole.", "In rev-vdW-DF2 3 of 4 starts of Si3H8* on the clean face didn't stay as they were. The lowest of those became SiH3SiH2* + SiH2* + H*, 0.81 eV below the given state, which may be short-lived.", "On PET-MAD 12 of 48 starts of Si3H8* on the clean face broke up, so it may split as it lands. Its state is only the lowest that stayed whole.", "H*, with the layer, moves an atom of the slab by about 1.41 Å, so it doesn't simply lie on the face as that was cut.", "SiH3SiH2SiH2*, with the layer, moves an atom of the slab by about 0.79 Å, so it doesn't simply lie on the face as that was cut.", "In rev-vdW-DF2 2 of 3 starts of SiH3SiH2SiH2* didn't stay as they were. The lowest of those became SiH2SiH2SiH2* + H*, 0.24 eV below the given state, which may be short-lived.", "In rev-vdW-DF2 1 of 4 starts of SiH3SiH2SiH2* on the clean face didn't stay as they were. The lowest of those became SiH3SiHSiH* + 2 H*, 0.05 eV above the given state, which may be short-lived.", "The top, with the layer, moves an atom of the slab by about 0.91 Å, so it doesn't simply lie on the face as that was cut."]}, "run_times": ["a search for a fragment's layers with the learned potential PET-MAD (195 atoms): 5,855 s on 16 vCPUs (Intel Xeon).", "anneals by molecular dynamics, and relaxations with a learned potential, and not DFT (141 atoms): 106 s on one shared H100.", "relaxations with a learned potential, and not DFT (141 atoms): 1 s on one shared H100.", "rev-vdW-DF2 relaxation of a slab in our DFT code, 5 runs (141 atoms): 194 to 355 s each on 16 vCPUs (AMD EPYC, Intel Xeon).", "rev-vdW-DF2 single point on a slab in our DFT code, with a search for lower electronic states, 3 runs (141 to 152 atoms): 39 to 672 s each on 16 vCPUs (AMD EPYC).", "a search for a fragment's poses with the learned potential PET-MAD (98 atoms): 548 s on 16 vCPUs (AMD EPYC).", "a search for a step's saddles with the learned potential PET-MAD, 2 runs (98 to 152 atoms): 1,458 to 2,057 s each on 16 vCPUs (AMD EPYC, Intel Xeon).", "a search for a fragment's poses among spectators with the learned potential PET-MAD (152 atoms): 2,236 s on 16 vCPUs (Intel Xeon).", "rev-vdW-DF2 search for a saddle and its ends in our DFT code, with the learned potential PET-MAD choosing the steps (152 atoms): 1,048 s on 16 vCPUs (AMD EPYC).", "r²SCAN+rVV10 single point on a slab in our DFT code, with a search for lower electronic states, 2 runs (141 to 152 atoms): 370 to 376 s each on 16 vCPUs (AMD EPYC, Intel Xeon).", "optB88-vdW single point on a slab in our DFT code, with a search for lower electronic states, 2 runs (141 to 152 atoms): 107 to 116 s each on 16 vCPUs (AMD EPYC, Intel Xeon).", "RPBE single point on a slab in our DFT code, with a search for lower electronic states, 2 runs (141 to 152 atoms): 116 to 172 s each on 16 vCPUs (AMD EPYC, Intel Xeon).", "rev-vdW-DF2 force constants of an adsorbate by finite differences in our DFT code, 2 runs (152 atoms): 718 to 750 s each on 16 vCPUs (AMD EPYC, Intel Xeon)."]}